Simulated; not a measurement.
{"formula": "SbAsTe3", "space_group": "Pnma", "property": "Bader charges", "method": {"name": "r²SCAN+rVV10, with Bader's analysis of the density", "program": "our DFT code", "known_error": "In our tests on over 100 crystals, our DFT code's and VASP's mean charges of an element differed by 0.01 e in the median, and by about 0.3 e at most, in perchlorates, where our DFT code's match a calculation with all the electrons."}, "notes": ["Sites are numbered by element in the order of the structure's list, and are given only where an element's atoms differ by 0.05 e or more.", "A Bader charge is not an oxidation state: in a salt it's usually smaller, and in an alloy it also counts how the atoms share the space.", "Our own script averages the atoms' charges, and gives any maximum of the density on a bond between two like atoms of a non-metal or metalloid to those atoms.", "The values leave out spin–orbit coupling.", "The remaining notes are on the crystal's structure and ground state.", "Without spin–orbit coupling, a narrow gap in r²SCAN+rVV10 of a compound of Sb, Te, Hg or Tl can be too wide as well as too narrow.", "With spin–orbit coupling a gap in r²SCAN+rVV10 is usually too narrow, so it needn't be nearer the real one than the gap without."], "caution": "The crystal's structure or ground state is in some doubt; see the notes after the results.", "values": {"mean_charges_e": {"Sb": 0.61, "As": 0.19, "Te": -0.27}, "charges_of_unlike_sites_e": {"Te1": -0.22, "Te2": -0.19, "Te3": -0.38}, "mean_basin_volumes_Å3": {"Sb": 26.8, "As": 21.9, "Te": 37.4}}, "structure": {"cell": {"a": 11.629, "b": 4.144, "c": 13.36}, "sites": [["Sb", "4c", 0.1664, 0.25, 0.0345], ["As", "4c", 0.0434, 0.25, 0.6205], ["Te", "4c", 0.1413, 0.25, 0.442], ["Te", "4c", 0.3241, 0.25, 0.2055], ["Te", "4c", 0.464, 0.25, 0.6371]], "relaxed_in": "r²SCAN+rVV10", "starting_structure": "a calculated one from the Alexandria database"}, "ground_state": {"method": "r²SCAN+rVV10", "program": "our DFT code", "energy_above_hull_meV_per_atom": 31, "magnetic_order": "none"}, "notes_on_the_results": {"notes": ["The remaining notes are on the crystal's structure and ground state.", "Another structure of this formula, one from Alexandria in space group Pnma too, whose strongest bonds, judged by their lengths, form chains, lies 20 meV per atom below the crystal.", "The ground state's band edges weren't searched for again with spin–orbit coupling, so its gap with that may be too wide."]}, "run_times": {"this_property": ["Our DFT code, r²SCAN+rVV10 single point with Bader charges (20 atoms, 72 k-points): 30 s on 16 vCPUs (AMD EPYC)."]}}